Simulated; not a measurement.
{"formula": "MgRhCuIn", "space_group": "Pmmm", "property": "relaxed structure and formation energy", "method": {"name": "r²SCAN", "program": "dft", "known_error": "On alloys and other crystals with few anions or none in our tests, it missed measured formation enthalpies by 0.05 eV per atom and volumes by 1.5% on average. Its competing phases and elements may have used any of our builds. Put on one zero, their energies agreed within 0.13 meV per atom in nine of ten, but about one magnetic run in fifty ended in another state."}, "notes": ["A learned potential took the relaxation's first steps, and DFT finished it. No distortion of lower symmetry was looked for, except any that an order of spins or orbitals brings, so the crystal may be unstable against one.", "The hull is built from a list of measured and predicted phases of these elements, in the same method. Most of those were relaxed by a learned potential and then loosely by DFT, which in a few left the potential's cell as it was.", "In our tests the cohesive energies of 22 transition metals missed by 0.4 eV per atom on average, and a compound carries its elements' errors in proportion.", "The states at the Fermi level are averaged over about 0.1 eV.", "The formation energy is relative to hcp Mg, fcc Rh, fcc Cu and tetragonal In.", "Our list of phases has no other structure of this formula, so none was compared."], "values": {"formation_energy_eV_per_atom": -0.329, "energy_above_hull_meV_per_atom": 60, "cohesive_energy_eV_per_atom": 3.69, "band_gap_eV": 0.0, "states_at_fermi_level_per_eV_per_atom": 0.42, "unenhanced_sommerfeld_coefficient_mJ_per_K2_per_mol_of_atoms": 1.0, "density_g_per_cm3": 8.1, "volume_Å3_per_atom": 15.66, "magnetic_order": "none", "dimensions_of_bonding": 3, "is_polar": false, "nearest_neighbours_Å": {"Cu–In": 2.72, "Mg–Rh": 2.72}, "neighbours": {"Mg": "4 Rh at 2.72 Å, 4 Cu at 2.74 Å and 4 In at 3.09 Å", "Rh": "4 Mg at 2.72 Å, 4 In at 2.74 Å and 4 Cu at 3.09 Å", "Cu": "4 In at 2.72 Å, 4 Mg at 2.74 Å and 4 Rh at 3.09 Å", "In": "4 Cu at 2.72 Å, 4 Rh at 2.74 Å and 4 Mg at 3.09 Å"}, "shortest_distances_of_other_pairs_Å": {"Mg–Mg": 3.29, "Rh–Rh": 3.29, "Cu–Cu": 3.29, "In–In": 3.29}, "lowest_mixture_of_other_formulas": [{"formula": "MgRhIn", "space_group": "P4_2/mmc", "share_of_atoms": 0.375, "formation_energy_eV_per_atom": -0.513, "structure_is_from": "Alexandria"}, {"formula": "MgCu4In", "space_group": "F-43m", "share_of_atoms": 0.25, "formation_energy_eV_per_atom": -0.121, "structure_is_from": "the Materials Project"}, {"formula": "MgRh3In2", "space_group": "P-3m1", "share_of_atoms": 0.25, "formation_energy_eV_per_atom": -0.603, "structure_is_by_analogy": true}, {"formula": "MgCu2", "space_group": "Fd-3m", "share_of_atoms": 0.125, "formation_energy_eV_per_atom": -0.126, "structure_is_from": "the Materials Project"}], "energy_above_that_mixture_meV_per_atom": 60}, "structure": {"cell": {"a": 3.288, "b": 4.338, "c": 4.391}, "sites": [["Mg", "1a", 0, 0, 0], ["Rh", "1f", 0.5, 0.5, 0], ["Cu", "1d", 0.5, 0, 0.5], ["In", "1g", 0, 0.5, 0.5]], "relaxed_in": "r²SCAN", "before_relaxation": {"source": "a calculated one from the Alexandria database", "space_group": "Pmmm", "cell": {"a": 3.395, "b": 4.347, "c": 4.391}, "sites": [["Mg", "1a", 0, 0, 0], ["Rh", "1f", 0.5, 0.5, 0], ["Cu", "1d", 0.5, 0, 0.5], ["In", "1g", 0, 0.5, 0.5]]}}, "notes_on_the_results": {"notes": ["No lower state came from starting with parallel or opposed spins."]}, "run_times": {"relaxation_and_ground_state": ["The learned potential PET-MAD, first guess at the structure, which DFT may not use (4 atoms): 9 s on 4 vCPUs (AMD EPYC).", "r²SCAN single point, 12 runs: from 7 s (4 atoms, 480 k-points, light settings) to 21 s (8 atoms, 256 k-points, spin-polarised, light settings) on 4 vCPUs (Intel Xeon), summing to 2.4 min.", "r²SCAN relaxation (4 atoms, 588 k-points, 8 steps): 18 s on 4 vCPUs (Intel Xeon).", "r²SCAN relaxation (4 atoms, 3,300 k-points, 6 steps): 15 s on 16 vCPUs (AMD EPYC).", "r²SCAN single point with band energies (4 atoms, 686 k-points, bands at 534 k-points): 16 s on 4 vCPUs (Intel Xeon).", "Together these used 17 vCPU-minutes."]}}